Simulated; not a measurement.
{"formula": "InN", "space_group": "F-43m", "property": "point defect", "of": {"defect": "In on N's site"}, "method": {"name": "r²SCAN supercell at one k-point, searched from several starting structures in PBEsol, relaxed in VASP, given its energies by single points in our DFT code, corrected for its size, and set against HSE06's band edges", "program": "VASP 6.6.1 for the supercells' structures, with our DFT code for their energies, our DFT code for the band edges and the permittivity, and pydefect 0.10.1 for the correction", "known_error": "This sort of defect wasn't checked systematically, but donors' levels deeper than 0.1 eV were 0.4 eV from measured ones on average, and anion vacancies' 0.6 eV; formation energies were 0.5 eV off for Schottky and Frenkel pairs, nearly all in halides, and a like calculation of neutral oxygen vacancies was 0.8 eV off; those tests had no host whose gap r²SCAN closes. All those tests but the oxygen vacancies' had VASP's energies for the supercells, and not our DFT code's. The cells weren't relaxed again in our DFT code, which would usually change the energies only slightly."}, "notes": ["Charges from +4 to −2 were calculated, in a supercell of 54 atoms whose images lie 10.6 Å apart. There, at one mean-value k-point, away from Γ, VASP relaxed 27 defect structures with PBEsol, and then, with r²SCAN, the best at each charge that the defect held. A relaxation stops, often at its first step in the second functional, once it is predicted to gain under 4 meV more in the first or 8 meV in the second, and that gain is counted. One that runs out of steps may have up to 50 meV left. The size correction (after Kumagai and Oba) uses a static permittivity of 12.7, from our DFT code's perturbation theory with r²SCAN. That functional gives this crystal next to no gap, so the permittivity is a rough one, from a coarse k-mesh that avoids the points of high symmetry, and with the response to a field in HSE06."], "caution": "Some of these results are doubtful; see the notes after them.", "values": {"host_band_gap_eV": 0.47, "stable_charges": [4, 3, 2, 1, 0], "further_charges_may_be_stable": true, "transition_levels": [{"charges": "+4/+3", "above_valence_band_eV": 0.38, "below_conduction_band_eV": 0.09, "kind": "shallow donor"}, {"charges": "+3/+2", "above_valence_band_eV": 0.42, "below_conduction_band_eV": 0.05, "kind": "shallow donor"}, {"charges": "+2/+1", "above_valence_band_eV": 0.45, "below_conduction_band_eV": 0.02, "kind": "shallow donor"}, {"charges": "+1/0", "above_valence_band_eV": 0.46, "below_conduction_band_eV": 0.01, "kind": "shallow donor"}], "formation_energy_with_fermi_level_at_valence_band_top_eV": {"+4": 0.74, "+3": 1.12, "+2": 1.54, "+1": 1.98, "0": 2.45}, "formation_energy_with_fermi_level_in_mid_gap_eV": null, "growth_for_these_energies": {"chemical_potentials_from_elements_at_0_K_eV": {"In": 0.0, "N": -0.17}, "in_equilibrium_with": ["elemental In"]}}, "structure": {"cell": {"a": 4.999}, "sites": [["In", "4a", 0, 0, 0], ["N", "4c", 0.25, 0.25, 0.25]], "relaxed_in": "r²SCAN", "starting_structure": "a calculated one from the Open Quantum Materials Database"}, "ground_state": {"method": "r²SCAN", "program": "our DFT code", "energy_above_hull_meV_per_atom": 13, "magnetic_order": "none"}, "notes_on_the_results": {"notes": ["Aligned by the mean electrostatic potential, HSE06's valence-band top lies 0.46 eV below r²SCAN's, and its conduction-band bottom level with r²SCAN's, whose gap is 0.00 eV with the supercell's settings. Since its bands meet or nearly do, r²SCAN's edges needn't be the same states as HSE06's, so whatever rests on them is rough. Unless it is said below, a deep level stays put while those edges move, so its depth changes by that edge's shift.", "The formation energies and levels are from single points in our DFT code with r²SCAN, at the same k-point, on the structures that VASP relaxed: the perfect cell's and the defect's at charges of +4, +3, +2, +1, 0 and −1. The elements' energies are our DFT code's too, as the chemical potentials are. The structures, the spins, the orbitals that decide which states count and the band masses are VASP's. So are r²SCAN's own gap and band edges above. Any other structure's energy is VASP's, plus the two codes' difference at the nearest of those charges.", "The level (+4/+3) is shallow: no deeper state of its electron was found by a search that began in PBEsol, and a hydrogen-like model with a calculated band mass of 0.065 free-electron masses binds it by roughly 0.088 eV. The level (+3/+2) is shallow: no deeper state of its electron was found by a search that began in PBEsol, and a hydrogen-like model with a calculated band mass of 0.065 free-electron masses binds it by roughly 0.05 eV. The level (+2/+1) is shallow: no deeper state of its electron was found by a search that began in PBEsol, and a hydrogen-like model with a calculated band mass of 0.065 free-electron masses binds it by roughly 0.022 eV. The level (+1/0) is shallow: no deeper state of its electron was found by a search that began in PBEsol, and a hydrogen-like model with a calculated band mass of 0.065 free-electron masses binds it by under 0.01 eV.", "At a charge of +4, it has 3 N at 2.27 Å and 3 In at 2.73 Å, where N had 4 In at 2.16 Å (of which 1 In is now 4.10 Å away), and lies 1.7 Å off the site.", "By these energies the crystal can't form from N₂ at 1000 K and 1 bar (−1.03 eV for N), so the growth that needs the least of that gas is taken, whether or not it is the best.", "These numbers aren't settled, and are only for information. In mid-gap the formation energy came out at 1.68 eV.", "With the Fermi level at the valence-band top, the formation energy is 7.50 eV at a charge of −1. By these runs that charge is never stable, and in a larger cell the defect may not keep it.", "The size correction reaches 3.2 eV, so the energy at a charge of +4 is less sure. No charge more positive than +4 was calculated, though it may reach one, so a level may be missing, and the formation energy too high. With so narrow a gap in r²SCAN the bands are far from parabolic, so the band mass is rough, and so is a shallow level's depth. Only the nearest neighbours are listed, so longer bonds may be left out.", "The remaining notes are on the crystal's structure and ground state.", "The crystal lies 13 meV per atom above another structure of this formula, a measured one (COD 1010169) in space group P6_3mc.", "The ground state's bands, in r²SCAN, touch or overlap only slightly, and that functional can close a real gap."]}, "run_times": {"this_property": ["Our DFT code, r²SCAN single point, 9 runs: from 3 s (2 atoms, 7×7×7 k-mesh) to 78 s (54 atoms, 1 k-point, spin-polarised, charged cell) on 4 vCPUs, summing to 5.3 min.", "Our DFT code, HSE06 single point (2 atoms, 8×8×8 k-mesh): 4 s on 16 vCPUs (AMD EPYC).", "Our DFT code, HSE06 single point with band energies (2 atoms, 8×8×8 k-mesh, bands at 2 k-points): 9 s on 16 vCPUs (AMD EPYC).", "Our DFT code, r²SCAN single point with band energies (2 atoms, 8×8×8 k-mesh, bands at 4 k-points): 4 s on 4 vCPUs (AMD EPYC).", "Our DFT code, r²SCAN DFPT permittivity and Born charges with their ground state, stopped by an error (2 atoms, 6×6×6 k-mesh): 2 s on 16 vCPUs (AMD EPYC).", "Our DFT code, HSE06 DFPT permittivity and Born charges with their ground state (2 atoms, 6×6×6 k-mesh): 2.7 min on 16 vCPUs (Intel Xeon).", "Our DFT code, r²SCAN DFPT Γ-point phonons with their ground state (2 atoms, 6×6×6 k-mesh): 13 s on 4 vCPUs (AMD EPYC).", "pydefect, finite-size charge corrections, 29 runs: 2 to 3 s each on 4 vCPUs, summing to 67 s.", "Its runs, timed or not, include those on the perfect crystal, and any on an element, but not those behind its hull of competing phases."]}}